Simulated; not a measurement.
{"conductor": "Au (fcc)", "space_group": "Fm-3m (225)", "shape": "a free-standing (111) film", "atoms_in_the_bare_cut's_repeat": "Au5", "cover_on_the_upper_face": "H", "nominal_thickness_nm_at_r²SCAN's_lattice": 1.19, "series": ["The (111) films of Au (fcc), with H on the upper face", "Covers on the 1.19 nm (111) film of Au (fcc)"], "about": "The ballistic conductance counts the channels that are open along the current, with the atoms at rest. It's the most that this perfect periodic structure could pass, with ideal contacts, and isn't a resistivity: a real line conducts far less once it's longer than a mean free path, and roughness can scatter its surface's states most.", "method": "Plane-wave PAW DFT in VASP, in r²SCAN, PBEsol, RPBE and PBEsol+SOC, at 450 eV, with the datasets H and Au, about 13 Å of vacuum and no dipole correction. The structure is r²SCAN's, and in PBEsol and RPBE it's scaled evenly to that method's own bulk volume, without being relaxed again. PBEsol+SOC adds spin–orbit coupling to PBEsol's converged potential, without further self-consistency. The self-consistent run, which gives the work function, has a Gaussian smearing of 0.06 eV, and k-points that span 96 Å or more. In its fixed potential we took the bands and their slopes at 1112 k-points in r²SCAN, on a mesh that is 3 times as fine near the Fermi level. Our own script then continued each level linearly across its cell of that mesh, found the chemical potential at 300 K, and averaged the number of open channels over the electrons' energies. The bulk's values are calculated likewise, along the same direction. The nominal thickness is that of a layer that holds the conductor's atoms at the bulk's mean volume for an atom. The adsorption energy is over the bare film and half of a molecule of H2, at 0 K and with no zero-point energy, so a negative one binds. 1 fΩ m² is 10⁻¹⁵ Ω m², and one quantum is 77.5 µS.", "structure_found_by": "It's a flat cut through the crystal. It keeps r²SCAN's bulk lattice along its plane, in the shortest repeat. PBEsol relaxed all its atoms, both as cut and from a shaken start with no symmetry. The shaken one ended no lower, to within 4 meV, so r²SCAN then relaxed the other. Longer repeats and other packings weren't searched, so it needn't be the lowest form, and a real film might reconstruct or break up. One H atom in each 2 of those repeats was then set on the upper face at 6 places in turn, and the whole film was shaken and relaxed in PBEsol. Those ended up to 0.30 eV apart, and r²SCAN relaxed the lowest, in any symmetry that it nearly had and that cost it no energy. It did the same for the next that was over 0.02 eV higher, and this is the lower of the two. Other coverages, other orders and starts beneath the face weren't tried. The cover has one atom in every 2 repeats of the bare film, or 6.8 per nm². It's perfectly ordered, so it changes the bands but scatters nothing. Its atoms lie 2.9 Å apart, in rows that are 5.1 Å apart and run at 60° to [10-1] and 30° to [1-21]. r²SCAN's relaxation has 0.1 eV of smearing, and k-points that span 40 Å or more. With those it also tried a start with parallel moments and one with mixed signs. No moment of 0.1 μB stayed that lowers the cell by 3 meV, so the final runs start with no spin.", "tests": "Our sums gave free electrons' exact conductance within 1% in one, two and three dimensions, but they can miscount at a node or a small gap, usually upwards, unless the mesh there is very fine. Several metals' bulk conductances are within about 1% of those that a second code, our DFT code, gave by another method, and CoSi's and CuAl2's within 3%. A finer mesh moved most tested bulks' by at most about 1%. In seven films, of Cu, Ru, Mo, NiAl, MoP, CoSi and NbAs, a cutoff of 600 eV, 5 Å more vacuum, denser k-points or a finer mesh for the bands moved r²SCAN's conductance by at most 1.1%, its excess energy by 0.4% and its work function by 0.03 eV (0.7%). ", "lab_check": "The conductance hasn't been checked against measurements. The work functions missed our check, on 24 clean faces of ten elements, in films of 1.5 nm or more, against Derry, Kern and Worth's recommended values (as arXiv:1902.07811 quotes them). On average r²SCAN's were 0.28 eV (5.9%) off, PBEsol's 0.20 eV (4.2%) and RPBE's 0.41 eV (8.7%), mostly too low, where our mark was 5%. Their changes between faces were 38 to 43% off, against a mark of 35%, though about 89% had the right sign.", "results": {"r²SCAN": {"ballistic_conductance_along": {"[10-1]": {"in_quanta_of_2e2_over_h_per_nm_of_width": 9.93, "per_area_of_the_cross_section_per_fOhm_m2": 0.646, "the_bulk's_per_fOhm_m2": 0.902, "over_the_bulk's": 0.716, "over_the_bare_film's": 0.691, "quanta_with_the_chemical_potential_shifted_by_eV": {"-0.2": 10.0, "-0.1": 10.2, "+0.1": 10.1, "+0.2": 10.4}, "conductivity_over_the_bulk's_if_all_states_had_one_lifetime": 0.556}, "[1-21]": {"in_quanta_of_2e2_over_h_per_nm_of_width": 10.1, "per_area_of_the_cross_section_per_fOhm_m2": 0.66, "the_bulk's_per_fOhm_m2": 0.865, "over_the_bulk's": 0.762, "over_the_bare_film's": 0.765, "quanta_with_the_chemical_potential_shifted_by_eV": {"-0.2": 10.7, "-0.1": 10.9, "+0.1": 10.1, "+0.2": 10.4}, "conductivity_over_the_bulk's_if_all_states_had_one_lifetime": 0.578}}, "density_of_states_at_the_chemical_potential_per_eV_and_atom_of_the_conductor": 0.287, "the_bulk's_density_of_states": 0.27, "mean_of_the_two_faces'_work_functions_eV": 5.09, "adsorption_energy_eV_per_atom": 0.14}, "PBEsol": {"lengths_scaled_by": 0.9891, "ballistic_conductance_along": {"[10-1]": {"in_quanta_of_2e2_over_h_per_nm_of_width": 10.1, "per_area_of_the_cross_section_per_fOhm_m2": 0.666, "the_bulk's_per_fOhm_m2": 0.918, "over_the_bulk's": 0.725, "over_the_bare_film's": 0.709, "quanta_with_the_chemical_potential_shifted_by_eV": {"-0.2": 10.1, "-0.1": 10.1, "+0.1": 10.4, "+0.2": 11.1}, "conductivity_over_the_bulk's_if_all_states_had_one_lifetime": 0.559}, "[1-21]": {"in_quanta_of_2e2_over_h_per_nm_of_width": 10.3, "per_area_of_the_cross_section_per_fOhm_m2": 0.679, "the_bulk's_per_fOhm_m2": 0.883, "over_the_bulk's": 0.769, "over_the_bare_film's": 0.783, "quanta_with_the_chemical_potential_shifted_by_eV": {"-0.2": 10.6, "-0.1": 10.7, "+0.1": 10.2, "+0.2": 10.9}, "conductivity_over_the_bulk's_if_all_states_had_one_lifetime": 0.59}}, "density_of_states_at_the_chemical_potential_per_eV_and_atom_of_the_conductor": 0.3, "the_bulk's_density_of_states": 0.284, "mean_of_the_two_faces'_work_functions_eV": 5.17, "adsorption_energy_eV_per_atom": -0.04}, "RPBE": {"lengths_scaled_by": 1.0173, "ballistic_conductance_along": {"[10-1]": {"in_quanta_of_2e2_over_h_per_nm_of_width": 9.74, "per_area_of_the_cross_section_per_fOhm_m2": 0.622, "the_bulk's_per_fOhm_m2": 0.873, "over_the_bulk's": 0.713, "over_the_bare_film's": 0.687, "quanta_with_the_chemical_potential_shifted_by_eV": {"-0.2": 9.97, "-0.1": 10.0, "+0.1": 10.0, "+0.2": 10.3}, "conductivity_over_the_bulk's_if_all_states_had_one_lifetime": 0.557}, "[1-21]": {"in_quanta_of_2e2_over_h_per_nm_of_width": 9.96, "per_area_of_the_cross_section_per_fOhm_m2": 0.637, "the_bulk's_per_fOhm_m2": 0.836, "over_the_bulk's": 0.761, "over_the_bare_film's": 0.76, "quanta_with_the_chemical_potential_shifted_by_eV": {"-0.2": 10.6, "-0.1": 10.8, "+0.1": 10.1, "+0.2": 10.3}, "conductivity_over_the_bulk's_if_all_states_had_one_lifetime": 0.58}}, "density_of_states_at_the_chemical_potential_per_eV_and_atom_of_the_conductor": 0.304, "the_bulk's_density_of_states": 0.295, "mean_of_the_two_faces'_work_functions_eV": 4.92, "adsorption_energy_eV_per_atom": 0.3}, "PBEsol+SOC": {"lengths_scaled_by": 0.9891, "ballistic_conductance_along": {"[10-1]": {"in_quanta_of_2e2_over_h_per_nm_of_width": 10.3, "per_area_of_the_cross_section_per_fOhm_m2": 0.675, "the_bulk's_per_fOhm_m2": 0.917, "over_the_bulk's": 0.736, "over_the_bare_film's": 0.712, "quanta_with_the_chemical_potential_shifted_by_eV": {"-0.2": 10.3, "-0.1": 9.94, "+0.1": 10.7, "+0.2": 11.2}, "conductivity_over_the_bulk's_if_all_states_had_one_lifetime": 0.568}, "[1-21]": {"in_quanta_of_2e2_over_h_per_nm_of_width": 10.4, "per_area_of_the_cross_section_per_fOhm_m2": 0.681, "the_bulk's_per_fOhm_m2": 0.884, "over_the_bulk's": 0.77, "over_the_bare_film's": 0.775, "quanta_with_the_chemical_potential_shifted_by_eV": {"-0.2": 10.7, "-0.1": 10.2, "+0.1": 10.5, "+0.2": 11.1}, "conductivity_over_the_bulk's_if_all_states_had_one_lifetime": 0.595}}, "density_of_states_at_the_chemical_potential_per_eV_and_atom_of_the_conductor": 0.318, "the_bulk's_density_of_states": 0.3}}, "agreement_on_the_conductance_per_area": {"[10-1]": {"range_across_methods_as_percent_of_their_mean": 8, "it_is": "below the bulk's in every method"}, "[1-21]": {"range_across_methods_as_percent_of_their_mean": 7, "it_is": "below the bulk's in every method"}}, "inside_the_film": {"about": "In r²SCAN. The shares of the conductance along [10-1] weigh each state by its projections on the atoms' spheres, which favour d orbitals.", "layers": 5, "spacings_of_the_top_layers_in_the_bulk_and_here_A": [[2.383, 2.492], [2.383, 2.381], [2.383, 2.37]], "the_cover": {"atoms_per_nm2": 6.8, "height_over_the_conductor's_highest_atom_A": 0.66, "bonds_within_1.25_times_its_shortest_A": {"Au": [1.87, 1.87, 1.89]}, "percent_of_the_conductance": 1.0}, "percent_of_the_conductance_by_layer_from_the_top": [["Au2", 18.7], ["Au2", 19.4], ["Au2", 19.8], ["Au2", 19.7], ["Au2", 21.5]]}, "structure_in_r²SCAN": {"repeat_A": [[4.3776, 2.5274, 0.0], [-1.4592, 2.5274, 0.0]], "currents'_directions": {"[10-1]": [1.0, 0.0, 0.0], "[1-21]": [0.0, -1.0, 0.0]}, "atoms_A": [["Au", 1.486, 0.857, 7.301], ["Au", 0.021, 0.012, 9.718], ["Au", 2.915, 1.682, 12.078], ["Au", 1.456, 0.84, 14.501], ["Au", 0.014, 0.008, 16.849], ["Au", 2.949, 3.387, 7.309], ["Au", 1.483, 2.54, 9.702], ["Au", 4.391, 4.219, 12.082], ["Au", 2.906, 3.362, 14.42], ["Au", 1.384, 2.483, 17.055], ["H", 2.939, 1.696, 17.72]]}, "notes_on_the_results": {"doubts": ["In r²SCAN the cover is unstable to its molecules at this coverage."]}, "run_times": ["r²SCAN relaxation of a bulk crystal, in VASP, 2 runs (1 atoms): 11 to 29 s each on 16 vCPUs (AMD EPYC, Intel Xeon).", "r²SCAN bands of a bulk crystal, in VASP (1 atoms): 140 s on 16 vCPUs (AMD EPYC).", "PBEsol relaxation of a bulk crystal, in VASP, 2 runs (1 atoms): 5 to 12 s each on 16 vCPUs (AMD EPYC).", "PBEsol bands of a bulk crystal, in VASP (1 atoms): 50 s on 16 vCPUs (AMD EPYC).", "RPBE relaxation of a bulk crystal, in VASP, 2 runs (1 atoms): 8 to 11 s each on 16 vCPUs (AMD EPYC).", "RPBE bands of a bulk crystal, in VASP (1 atoms): 76 s on 16 vCPUs (Intel Xeon).", "PBEsol bands with spin–orbit coupling of a bulk crystal, in VASP (1 atoms): 169 s on 16 vCPUs (Intel Xeon).", "PBEsol relaxation of a film, in VASP, 10 runs (5 to 11 atoms): 44 to 1,250 s each on 16 vCPUs (AMD EPYC, Intel Xeon).", "r²SCAN relaxation of a film, in VASP, 3 runs (5 to 11 atoms): 159 to 1,029 s each on 16 vCPUs (AMD EPYC).", "r²SCAN single point of a film, in VASP, 7 runs (5 to 11 atoms): 107 to 567 s each on 16 vCPUs (AMD EPYC, Intel Xeon).", "r²SCAN bands of a film, in VASP, 2 runs (5 to 11 atoms): 1,692 to 8,524 s each on 16 vCPUs (AMD EPYC).", "r²SCAN single point of a bulk crystal, in VASP (1 atoms): 215 s on 16 vCPUs (AMD EPYC).", "PBEsol bands of a film, in VASP, 2 runs (5 to 11 atoms): 644 to 3,295 s each on 16 vCPUs (AMD EPYC).", "PBEsol single point of a bulk crystal, in VASP (1 atoms): 62 s on 16 vCPUs (AMD EPYC).", "RPBE bands of a film, in VASP, 2 runs (5 to 11 atoms): 905 to 3,343 s each on 16 vCPUs (AMD EPYC, Intel Xeon).", "RPBE single point of a bulk crystal, in VASP (1 atoms): 89 s on 16 vCPUs (AMD EPYC).", "PBEsol bands with spin–orbit coupling of a film, in VASP, 2 runs (5 to 11 atoms): 3,432 to 14,671 s each on 16 vCPUs (AMD EPYC, Intel Xeon).", "r²SCAN relaxation of a molecule, in VASP, 2 runs (2 atoms): 26 to 31 s each on 16 vCPUs (AMD EPYC).", "r²SCAN single point of a molecule, in VASP (2 atoms): 12 s on 16 vCPUs (AMD EPYC).", "PBEsol single point of a film, in VASP (5 atoms): 221 s on 16 vCPUs (AMD EPYC).", "PBEsol relaxation of a molecule, in VASP, 2 runs (2 atoms): 6 to 11 s each on 16 vCPUs (AMD EPYC, Intel Xeon).", "PBEsol single point of a molecule, in VASP (2 atoms): 7 s on 16 vCPUs (AMD EPYC).", "RPBE single point of a film, in VASP (5 atoms): 107 s on 16 vCPUs (AMD EPYC).", "RPBE relaxation of a molecule, in VASP, 2 runs (2 atoms): 6 to 25 s each on 16 vCPUs (AMD EPYC).", "RPBE single point of a molecule, in VASP (2 atoms): 8 s on 16 vCPUs (AMD EPYC)."]}